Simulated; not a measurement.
{"series": "MoH2* → MoH* + H*, on the clean faces of conductors", "what_changes": "the face", "about": "These values are gathered from the members' own records, and the series may have further members that aren't given here. A pair of members is compared in the methods that have both. The methods disagree on it if two put it in opposite orders, each by more than any stated margin, and it's otherwise too close to tell if one is within that margin. Signs are counted likewise. A percentage is null where the mean size is within the margin. Agreement between methods doesn't show that they're right.", "quantities": [{"quantity": "the reaction's energy, in eV", "methods_and_checks": ["Plane-wave PAW DFT. rev-vdW-DF2 made the structures and vibrations, from starts that learned potentials proposed, and r²SCAN+rVV10, optB88-vdW and RPBE are single points on those structures. optB88-vdW is close kin to rev-vdW-DF2, so their agreement shows little, and RPBE has no dispersion, so it binds large fragments too weakly. A star marks what is adsorbed. Each fragment is alone in its cell on a clean face, where a film that grows is crowded and rough. Energies are electronic, with no zero-point energy unless they say so. Against 9 binding energies of H, O and small molecules on Ru, Rh and Ir, derived from measurements, the mean absolute error was 0.33 eV (29% of the mean size) in rev-vdW-DF2, 0.49 (43%) in r²SCAN+rVV10, 0.33 (29%) in optB88-vdW and 0.29 (25%) in RPBE. In rev-vdW-DF2, all of them were too strong. RPBE's error is mostly that of NH₃ and two alkanes, which it binds too weakly or not at all. In rev-vdW-DF2, 7 differences between them of over 0.2 eV (0.61 on average) were 25% off, and 100% had the right sign. So rev-vdW-DF2 missed our pass mark (0.2 eV and 25%, with differences under 50% off and 85% right in sign). Trends between faces are barely tested. No measured case had a halogen, a precursor or a large ligand, or was on Mo or a compound. In all 26 whole reactions that were checked against tabulated enthalpies (of metal halides, carbonyls and RuO₄), all four methods put the way from the gaseous precursor to the film too far uphill, by a mean 1.6 to 1.9 eV a molecule (47% to 57% of the mean size). Their spread doesn't show this error, and how it's shared among the steps is unknown."], "members": [{"member": "Mo(110)", "rev-vdW-DF2": 0.0, "r²SCAN+rVV10": -0.06, "optB88-vdW": 0.05, "RPBE": 0.01}, {"member": "Mo(111)", "rev-vdW-DF2": 0.15, "r²SCAN+rVV10": 0.14, "optB88-vdW": 0.12, "RPBE": 0.11}, {"member": "Mo(321)", "rev-vdW-DF2": -0.12, "r²SCAN+rVV10": -0.15, "optB88-vdW": -0.15, "RPBE": -0.17}, {"member": "Mo₃Si(110)", "rev-vdW-DF2": 0.16, "r²SCAN+rVV10": 0.16, "optB88-vdW": 0.21, "RPBE": 0.24}, {"member": "Mo₅Si₃(110)", "rev-vdW-DF2": -0.04, "r²SCAN+rVV10": -0.09, "optB88-vdW": -0.05, "RPBE": -0.08}, {"member": "hexagonal MoSi₂(10-11)", "note": "MoH2* moves an atom of the slab by 1.46 Å, so it doesn't simply lie on the face as that was cut. MoH2* has an atom of Mo sunk below the slab's outer ones, and lies 0.26 eV in rev-vdW-DF2 under its lowest pose without that. Sites under a face weren't sought, so another face's or fragment's may have been missed.", "rev-vdW-DF2": -0.03, "r²SCAN+rVV10": -0.01, "optB88-vdW": -0.07, "RPBE": -0.14}, {"member": "tetragonal MoSi₂(110)", "rev-vdW-DF2": 0.77, "r²SCAN+rVV10": 0.89, "optB88-vdW": 0.76, "RPBE": 0.8}, {"member": "tetragonal MoSi₂(112)", "rev-vdW-DF2": -0.07, "r²SCAN+rVV10": -0.08, "optB88-vdW": -0.11, "RPBE": -0.14}, {"member": "β-Mo₂N(001)", "rev-vdW-DF2": 0.48, "r²SCAN+rVV10": 0.62, "optB88-vdW": 0.58, "RPBE": 0.59}], "agreement": {"margin": 0.05, "all methods but RPBE": {"on_each_member's_sign": {"agree": 6, "disagree": 0, "too_close_to_tell": 3}, "on_each_pair's_order": {"agree": 28, "disagree": 0, "too_close_to_tell": 8}}, "all methods": {"on_each_member's_sign": {"agree": 6, "disagree": 0, "too_close_to_tell": 3}, "on_each_pair's_order": {"agree": 27, "disagree": 1, "too_close_to_tell": 8}}, "r²SCAN+rVV10 against rev-vdW-DF2": {"on_each_member's_sign": {"agree": 6, "disagree": 0, "too_close_to_tell": 3}, "on_each_pair's_order": {"agree": 28, "disagree": 0, "too_close_to_tell": 8}, "mean_difference": 0.0133, "mean_absolute_difference_as_percent_of_the_mean_size": 24.2, "mean_absolute_difference_in_changes_between_members_as_percent_of_their_mean_size": 24.5}, "optB88-vdW against rev-vdW-DF2": {"on_each_member's_sign": {"agree": 6, "disagree": 0, "too_close_to_tell": 3}, "on_each_pair's_order": {"agree": 29, "disagree": 0, "too_close_to_tell": 7}, "mean_difference": 0.00444, "mean_absolute_difference_as_percent_of_the_mean_size": 19.8, "mean_absolute_difference_in_changes_between_members_as_percent_of_their_mean_size": 17.4}, "RPBE against rev-vdW-DF2": {"on_each_member's_sign": {"agree": 6, "disagree": 0, "too_close_to_tell": 3}, "on_each_pair's_order": {"agree": 28, "disagree": 0, "too_close_to_tell": 8}, "mean_difference": -0.00889, "mean_absolute_difference_as_percent_of_the_mean_size": 29.7, "mean_absolute_difference_in_changes_between_members_as_percent_of_their_mean_size": 26.6}}}, {"quantity": "the barrier, as the rise from the reactants to the highest of them, the top and the products, in eV", "methods_and_checks": ["Plane-wave PAW DFT. rev-vdW-DF2 made the structures and vibrations, from starts that learned potentials proposed, and r²SCAN+rVV10, optB88-vdW and RPBE are single points on those structures. optB88-vdW is close kin to rev-vdW-DF2, so their agreement shows little, and RPBE has no dispersion, so it binds large fragments too weakly. A star marks what is adsorbed. Each fragment is alone in its cell on a clean face, where a film that grows is crowded and rough. Energies are electronic, with no zero-point energy unless they say so. Against 15 barriers of small molecules on Ru, Rh, Ir and NiAl, derived from measurements (three are those of functionals that match molecular beams, one of them RPBE), the mean absolute error was 0.41 eV (46% of the mean size) in rev-vdW-DF2, 0.50 (55%) in r²SCAN+rVV10, 0.35 (39%) in optB88-vdW and 0.16 (18%) in RPBE. On average rev-vdW-DF2 put the 7 from the gas 0.56 eV (77%) too low, the 5 splittings on the surface 0.29 eV (31%) too low and the 3 recombinations 0.28 eV (22%) too high. In rev-vdW-DF2, 29 differences between them of over 0.2 eV (0.87 on average) were 58% off, and 86% had the right sign. So rev-vdW-DF2 missed our pass mark (0.2 eV and 25%, with differences under 50% off and 85% right in sign). RPBE met it. Trends between faces are barely tested. No measured case had a halogen, a precursor or a large ligand, or was on Mo or a silicide. In all 26 whole reactions that were checked against tabulated enthalpies (of metal halides, carbonyls and RuO₄), all four methods put the way from the gaseous precursor to the film too far uphill, by a mean 1.6 to 1.9 eV a molecule (47% to 57% of the mean size). Their spread doesn't show this error, and how it's shared among the steps is unknown."], "members": [{"member": "Mo(110)", "rev-vdW-DF2": 0.26, "r²SCAN+rVV10": 0.21, "optB88-vdW": 0.29, "RPBE": 0.27}, {"member": "Mo(111)", "rev-vdW-DF2": 0.32, "r²SCAN+rVV10": 0.35, "optB88-vdW": 0.31, "RPBE": 0.32}, {"member": "Mo(321)", "rev-vdW-DF2": 0.19, "r²SCAN+rVV10": 0.21, "optB88-vdW": 0.18, "RPBE": 0.18}, {"member": "Mo₃Si(110)", "rev-vdW-DF2": 0.16, "r²SCAN+rVV10": 0.23, "optB88-vdW": 0.21, "RPBE": 0.24}, {"member": "Mo₅Si₃(110)", "rev-vdW-DF2": 0.05, "r²SCAN+rVV10": 0.03, "optB88-vdW": 0.06, "RPBE": 0.04}, {"member": "hexagonal MoSi₂(10-11)", "note": "MoH2* moves an atom of the slab by 1.46 Å, so it doesn't simply lie on the face as that was cut. MoH2* has an atom of Mo sunk below the slab's outer ones, and lies 0.26 eV in rev-vdW-DF2 under its lowest pose without that. Sites under a face weren't sought, so another face's or fragment's may have been missed. ", "rev-vdW-DF2": 0.4, "r²SCAN+rVV10": 0.49, "optB88-vdW": 0.4, "RPBE": 0.28}, {"member": "tetragonal MoSi₂(110)", "rev-vdW-DF2": 0.97, "r²SCAN+rVV10": 1.11, "optB88-vdW": 0.95, "RPBE": 0.97}, {"member": "tetragonal MoSi₂(112)", "rev-vdW-DF2": 0.62, "r²SCAN+rVV10": 0.71, "optB88-vdW": 0.63, "RPBE": 0.65}, {"member": "β-Mo₂N(001)", "rev-vdW-DF2": 0.7, "r²SCAN+rVV10": 0.78, "optB88-vdW": 0.75, "RPBE": 0.75}], "agreement": {"margin": 0.05, "all methods but RPBE": {"on_each_member's_sign": {"agree": 8, "disagree": 0, "too_close_to_tell": 1}, "on_each_pair's_order": {"agree": 32, "disagree": 0, "too_close_to_tell": 4}}, "all methods": {"on_each_member's_sign": {"agree": 8, "disagree": 0, "too_close_to_tell": 1}, "on_each_pair's_order": {"agree": 29, "disagree": 0, "too_close_to_tell": 7}}, "r²SCAN+rVV10 against rev-vdW-DF2": {"on_each_member's_sign": {"agree": 8, "disagree": 0, "too_close_to_tell": 1}, "on_each_pair's_order": {"agree": 33, "disagree": 0, "too_close_to_tell": 3}, "mean_difference": 0.05, "mean_absolute_difference_as_percent_of_the_mean_size": 16.1, "mean_absolute_difference_in_changes_between_members_as_percent_of_their_mean_size": 20.3}, "optB88-vdW against rev-vdW-DF2": {"on_each_member's_sign": {"agree": 8, "disagree": 0, "too_close_to_tell": 1}, "on_each_pair's_order": {"agree": 34, "disagree": 0, "too_close_to_tell": 2}, "mean_difference": 0.0122, "mean_absolute_difference_as_percent_of_the_mean_size": 5.2, "mean_absolute_difference_in_changes_between_members_as_percent_of_their_mean_size": 8.7}, "RPBE against rev-vdW-DF2": {"on_each_member's_sign": {"agree": 8, "disagree": 0, "too_close_to_tell": 1}, "on_each_pair's_order": {"agree": 30, "disagree": 0, "too_close_to_tell": 6}, "mean_difference": 0.00333, "mean_absolute_difference_as_percent_of_the_mean_size": 8.4, "mean_absolute_difference_in_changes_between_members_as_percent_of_their_mean_size": 17.0}}}]}